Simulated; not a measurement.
{"formula": "Ti2Be17", "space_group": "P6_3/mmc", "property": "optical response and colour of a metal", "method": {"name": "r²SCAN", "program": "dft", "known_error": "In our tests on 21 metals, its reflectance near 633 nm missed the measured one by 4 percentage points in the median, but by 19 to 28 in copper, TiN and AuAl₂, and in an earlier test by 38 in VN."}, "notes": ["The spectrum is that of independent particles, without local fields or spin–orbit coupling. The free electrons' damping isn't calculated, but taken as 0.1 eV. The transitions between bands are smeared by 0.1 eV, and their lifetimes, which would smooth peaks and dips, are left out.", "A reflectance is a flat surface's at normal incidence, and the colour is that of its mirror reflection in daylight. They and ε are means over polarisations. The film is free-standing and has that mean ε, and the sunlight is AM1.5G. The sphere is far smaller than the wavelength, and a value for a range is a mean over photon energy.", "The lowest plasmon is taken as the first energy at which ε₁ rises through zero with an ε₂ under 2, or under 5 if that zero is sharp. The strongest peak of energy loss can lie far higher. Over 8 eV ε₁ often grazes zero, so the plasmon can be many eV wide, and another zero could have counted. Its energy hasn't been tested against measurement."], "values": {"unscreened_plasma_energy_of_free_electrons_eV": 3.76, "least_unscreened_plasma_energy_over_polarisations_eV": 3.51, "polarisation_of_plasmon_and_onset": "along c", "lowest_plasmon_eV": 19.32, "interband_onset_eV": null, "reflectance_percent": {"450 nm": 49, "550 nm": 49, "633 nm": 54, "650 nm": 54}, "permittivity_at_633_nm": {"ε1": -1.1, "ε2": 19}, "interband_ε2": {"0.5 eV": 60, "0.75 eV": 42, "1 eV": 32, "1.25 eV": 28, "1.5 eV": 25, "2 eV": 18, "3 eV": 13, "5 eV": 10}, "plasmonic_quality_−ε1/ε2_at_633_nm": 0.06, "colour_CIELAB": {"L*": 76, "a*": 4, "b*": 2, "C*": 4}, "sunlight_absorbed_by_an_opaque_piece_percent": 44, "daylight_through_a_10_nm_film_percent": 28, "width_of_hyperbolic_range_eV": 0.0, "absorption_of_a_small_sphere_in_water_um2_per_um3": {"400 to 700 nm": 16, "700 to 1350 nm": 5.4}, "mean_interband_ε2_from_800_to_2500_nm": 36}, "structure": {"cell": {"a": 7.331, "c": 7.157}, "sites": [["Ti", "2b", 0, 0, 0.25], ["Ti", "2c", "1/3", "2/3", 0.25], ["Be", "4f", "1/3", "2/3", 0.602], ["Be", "6g", 0.5, 0, 0], ["Be", "12j", 0.3703, 0.0395, 0.25], ["Be", "12k", 0.1644, 0.3288, 0.0152]], "relaxed_in": "r²SCAN", "starting_structure": "a calculated one from the Materials Project"}, "ground_state": {"method": "r²SCAN", "program": "dft", "energy_above_hull_meV_per_atom": 0, "magnetic_order": "none"}, "notes_on_the_results": {"notes": ["The free electrons' plasma energy is 3.76 eV (3.5 across c and 4.2 along c). The plasmon is given for light polarised along c, where the crystal conducts best. That polarisation's ε₁ first rises through zero at 1.39 eV, but with an ε₂ of 27 that is too damped to count as a plasmon. The lowest zero that is sharp, or has little loss, is the plasmon at 19.32 eV.", "Up to 8 eV, the mean ε₂ of the transitions between bands has a local peak of 14 at 4.4 eV. For light polarised along c, the ε₂ of the transitions between bands is already over 1 at 0.3 eV, the lowest energy that is looked at, so no onset is given. A clear window, in which it stays under 1 just above the plasmon, is looked for only where the plasmon lies under 5 eV.", "At 633 nm, depending on the polarisation, it reflects 53% across c and 56% along c, a contrast of 3 points.", "The absorption of a small sphere of it in water has no strong, clear peak between 0.5 and 5 eV, but rises to 50 μm² per μm³ by 5 eV. The sphere's plasmon needs ε₁ near −3.5 and a small ε₂.", "From 2.20 eV to 3.45 eV, ε₁ is negative for one polarisation and positive for another, and that is the widest of several such stretches. But to count as hyperbolic it has to be larger in size than ε₂ in both, and no such range is 0.05 eV wide. Within that stretch it comes nearest at 2.36 eV, where ε is 2.9 + 14i across c and −2.3 + 16i along c."]}, "run_times": {"this_property": ["r²SCAN single point with independent-particle optics (38 atoms, 6×6×6 k-mesh, 137 empty bands, k·p interpolation between the k-points): 17 min on 16 vCPUs (AMD EPYC)."]}}